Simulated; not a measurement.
{"step": "SiClCH3* → CH3* + SiCl*", "face": "MnP-type RhSi(011)", "about": "Part of a network of reactions for the thermal atomic layer deposition of RhSi on itself. The slab was cut from the crystal at rev-vdW-DF2's lattice (a = 5.570, b = 3.107, c = 6.393 Å), and is 7.0 Å thick, with its lowest 50% of atoms held and Si outermost. In rev-vdW-DF2 it had the lowest surface energy of 38 endings of 9 low-index faces that aren't polar, each in its smallest cell, at chemical potentials midway between those of the film's equilibria with its two neighbouring solids. In rev-vdW-DF2's tests of this slab with Cl, CO and an adatom, a finer k-mesh than the energies' moved an energy of adsorption by up to 0.02 eV (1.2%), and more held layers by 0.05 eV (3.8%), where the percentages are of those energies' mean size. The film is taken to be this form of the crystal, though it may grow in another, or be amorphous.", "method": "Plane-wave PAW DFT in our DFT code. rev-vdW-DF2 made the structures and vibrations, from starts that learned potentials proposed, and r²SCAN+rVV10, optB88-vdW and RPBE are single points on those structures. optB88-vdW is close kin to rev-vdW-DF2, so their agreement shows little, and RPBE has no dispersion, so it binds large fragments too weakly. A star marks what is adsorbed. Each fragment is alone in its cell on a clean face, where a film that grows is crowded and rough. Energies are electronic, with no zero-point energy unless they say so. The slab is Rh48Si48, with its lowest 48 atoms held, in a cell of 1.58 nm² by 25 Å, with a dipole correction. Its k-mesh is 2×2 shifted for structures and 2×2 shifted for energies, which are extrapolated from a Gaussian smearing of 0.2 eV. Each energy had a search for lower electronic states. rev-vdW-DF2's also tested for a magnet, and the other methods have spin only where it found one. Wavenumbers are with the slab held still, so by the reduced mass the stretch of a bond to one of its atoms is too low, by up to about half where that atom is much the lighter. Reactants and products are each at their lowest found, and apart, from runs that aren't among those timed here. Atoms count as bonded within 1.22 times the sum of their covalent radii plus 0.1 Å, and hollows of different stacking aren't told apart.", "search": "The learned potential PET-MAD began 18 scans and 40 guesses with the bonds half made, and refined the lowest, which it also tried at 24 other places. Another learned potential climbed from 32 copies of the lowest tops. DFT tried 2 of the lowest paths, and a lower one may exist. Moves between sites and conformers are taken to be faster than the step. One calculator jumped between all these structures, which is the likely cause of any warning on its trajectory's energy.", "known_errors": ["Against 15 barriers of small molecules on Ru, Rh, Ir and NiAl, derived from measurements (three are those of functionals that match molecular beams, one of them RPBE), the mean absolute error was 0.41 eV (46% of the mean size) in rev-vdW-DF2, 0.50 (55%) in r²SCAN+rVV10, 0.35 (39%) in optB88-vdW and 0.16 (18%) in RPBE. On average rev-vdW-DF2 put the 7 from the gas 0.56 eV (77%) too low, the 5 splittings on the surface 0.29 eV (31%) too low and the 3 recombinations 0.28 eV (22%) too high. In rev-vdW-DF2, 29 differences between them of over 0.2 eV (0.87 on average) were 58% off, and 86% had the right sign. So rev-vdW-DF2 missed our pass mark (0.2 eV and 25%, with differences under 50% off and 85% right in sign). RPBE met it. Trends between faces are barely tested. No measured case had a halogen, a precursor or a large ligand, or was on Mo or a silicide.", "A random 162 steps were searched again on PET-MAD alone, about three times as hard and from another seed. In rev-vdW-DF2 its top was over 0.1 eV lower (about 14% of a typical barrier) in 24, and that much higher in 11. Only 10 of the lower ones were converged saddles that lead to the products, and those were at most 0.5 eV lower.", "As a test of the program alone, VASP made r²SCAN+rVV10 single points on the same structures for 1099 steps of smaller fragments without spin. Its barriers differed from our DFT code's by a mean 0.004 eV (0.6% of their mean size), and by at most 0.03."], "outcome": "The top is a saddle that was converged on DFT's forces, with a negative curvature along its mode. DFT relaxations from its two sides gave the structures before and after it. Those could stop at 0.05 eV/Å, so either may be a shelf and no true minimum.", "top_above_the_reactants_eV": {"rev-vdW-DF2": 0.96, "r²SCAN+rVV10": 1.0, "optB88-vdW": 1.0, "RPBE": 0.93, "range": "0.07 eV, 7% of their mean size (0.04 eV without RPBE)"}, "reaction_energy_eV": {"rev-vdW-DF2": 0.12, "r²SCAN+rVV10": 0.14, "optB88-vdW": 0.11, "RPBE": -0.14, "range": "0.28 eV, 220% of their mean size (0.03 eV without RPBE)", "signs": "differ, but only by RPBE's"}, "rates": {"about": "By transition-state theory, at kT/h over the highest in free energy of the top and the two sides, with no tunnelling, diffusion or count of equivalent paths. Where two fragments meet, a constant is per site, and is to be multiplied by both coverages. The adsorbate's atoms vibrate harmonically on a rigid slab, with imaginary modes and those under 50 cm⁻¹ raised to that, which understates the entropy of what is loosely bound.", "°C": [200, 300, 400], "forward": {"rev-vdW-DF2_zero_point_change_to_the_top_eV": -0.05, "rev-vdW-DF2_prefactor_over_the_top_at_300_°C_per_s": "7.7e+12", "log10_rate_constant_per_s": {"rev-vdW-DF2": [3.2, 4.9, 6.2], "r²SCAN+rVV10": [2.7, 4.5, 5.8], "optB88-vdW": [2.7, 4.6, 5.8], "RPBE": [3.5, 5.2, 6.4], "range": [0.8, 0.7, 0.6], "range_without_RPBE": [0.5, 0.4, 0.4]}}, "backward": {"rev-vdW-DF2_zero_point_change_to_the_top_eV": -0.03, "rev-vdW-DF2_prefactor_over_the_top_at_300_°C_per_s": "2.3e+12", "log10_rate_constant_per_s": {"rev-vdW-DF2": [3.7, 5.2, 6.3], "r²SCAN+rVV10": [3.4, 5.0, 6.1], "optB88-vdW": [3.2, 4.8, 6.0], "RPBE": [1.2, 3.2, 4.6], "range": [2.5, 2.0, 1.7], "range_without_RPBE": [0.5, 0.4, 0.3]}}}, "in_rev-vdW-DF2": {"apart": {"SiClCH3*": "Si to 2 Rh", "CH3*": "C to 1 Si", "SiCl*": "Si to 3 Rh and 2 Si"}, "along_the_path": {"before": {"eV_against_the_top_on_the_structures_mesh": -0.93, "parting_C1–Si5_Å": 1.88, "bonded": "Si to 2 Rh"}, "top": {"eV_against_the_top_on_the_structures_mesh": 0.0, "parting_C1–Si5_Å": 2.22, "bonded": "C to 1 Si; Si to 2 Rh and 1 Si"}, "after": {"eV_against_the_top_on_the_structures_mesh": -0.48, "parting_C1–Si5_Å": 3.29, "bonded": "C to 1 Si; Si to 2 Rh"}}, "at_the_top": {"bonds_to_the_slab_Å": {"C1–Si(s)": [2.16], "Si5–Rh(s)": [2.31, 2.34], "Si5–Si(s)": [2.69]}, "own_bonds_Å": {"C1–H2": 1.1, "C1–H3": 1.1, "C1–H4": 1.11, "C1–Si5": 2.22, "Si5–Cl6": 2.1}, "bader_charge_e": 0.16, "bader_charges_e": {"C1": -0.75, "H2": 0.06, "H3": 0.06, "H4": 0.07, "Si5": 1.44, "Cl6": -0.73}, "work_function_eV": {"clean": 4.84, "with_it": 4.65}, "d_band_centre_of_the_bonded_atoms_when_clean_eV": -2.07, "largest_move_of_a_slab_atom_Å": 0.2, "wavenumbers_cm-1": "237i 40i 60 81 149 158 256 277 372 507 572 695 1197 1361 1372 2891 2930 3033", "structure_Å": "C1 0.00 0.00 2.20; H2 -1.03 0.16 2.58; H3 0.75 0.32 2.93; H4 0.05 -1.11 2.18; Si5 -0.17 1.99 1.22; Cl6 0.59 3.01 2.89; Si(s) 0.67 -0.35 0.18; Rh(s) 0.96 1.91 -0.79; Rh(s) -1.66 2.88 -0.35"}}, "run_times": ["a search for a fragment's poses with the learned potential PET-MAD (102 atoms): 357 s on 16 vCPUs (AMD EPYC).", "a search for a step's saddles with the learned potential PET-MAD (102 atoms): 791 s on 16 vCPUs (AMD EPYC).", "rev-vdW-DF2 search for a saddle and its ends in our DFT code, with the learned potential PET-MAD choosing the steps (102 atoms): 940 s on 16 vCPUs (AMD EPYC).", "rev-vdW-DF2 relaxation of a slab in our DFT code (96 atoms): 34 s on 16 vCPUs (AMD EPYC).", "rev-vdW-DF2 single point on a slab in our DFT code, with a search for lower electronic states, 3 runs (96 to 102 atoms): 30 to 255 s each on 16 vCPUs (AMD EPYC).", "r²SCAN+rVV10 single point on a slab in our DFT code, with a search for lower electronic states, 2 runs (96 to 102 atoms): 138 to 156 s each on 16 vCPUs (AMD EPYC).", "optB88-vdW single point on a slab in our DFT code, with a search for lower electronic states, 2 runs (96 to 102 atoms): 26 to 63 s each on 16 vCPUs (AMD EPYC).", "RPBE single point on a slab in our DFT code, with a search for lower electronic states, 2 runs (96 to 102 atoms): 19 to 74 s each on 16 vCPUs (AMD EPYC, Intel Xeon).", "searches for saddles and their ends with a learned potential, and not DFT (102 atoms): 26 s on one shared H100.", "rev-vdW-DF2 force constants of an adsorbate by finite differences in our DFT code (102 atoms): 1,749 s on 16 vCPUs (Intel Xeon)."]}